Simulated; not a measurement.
{"material": "amorphous Si₈₆B₇Zn₇ oxide", "nominal_atomic_percent": {"B": 2.42, "O": 65.46, "Si": 29.71, "Zn": 2.42}, "how_its_cells_were_made": "The learned potential PET-MAD-S 1.6 cooled 6 melts of about 100 atoms (starting temperature 4400 to 4500 K) at 120 K/ps, with its pressure corrected to DFT's, to 45% of their starting temperature, and then to 300 K in a few ps. VASP, in r²SCAN+rVV10 without spin, then relaxed each glass's atoms and volume at 0 K. Springs kept the hot anions from pairing. So fast a quench leaves more disorder than a real glass has, and the composition may really crystallise or unmix.", "cell": "Number 1 of 6. One cell's values scatter about the glass's.", "atoms_in_the_cell": {"B": 2, "O": 66, "Si": 30, "Zn": 3}, "structure": {"method": "A learned potential's quench, last relaxed in r²SCAN+rVV10 by our DFT code.", "cubic_cell_side_angstrom": 11.198, "positions_angstrom": {"B": [[6.82, 3.94, 9.65], [8.56, 6.89, 6.34]], "O": [[3.52, 7.71, 9.93], [4.83, 3.35, 2.8], [5.88, 7.46, 8.43], [8.15, 3.54, 9.7], [2.58, 2.03, 3.46], [10.4, 0.3, 6.69], [6.33, 4.84, 10.56], [4.1, 10.44, 11.17], [6.03, 0.58, 9.8], [3.69, 8.38, 7.4], [3.88, 5.82, 8.31], [4.86, 6.62, 5.18], [6.73, 9.13, 6.43], [7.2, 9.58, 8.87], [9.98, 3.19, 0.55], [9.33, 4.92, 3.66], [0.16, 8.95, 6.58], [9.76, 6.45, 5.85], [4.47, 1.06, 1.74], [1.78, 10.13, 8.09], [0.86, 3.89, 2.7], [10.64, 10.33, 0.19], [0.43, 6.12, 4.04], [2.85, 5.44, 3.75], [9.79, 10.23, 2.78], [1.59, 0.18, 10.72], [10.6, 4.63, 9.61], [9.65, 7.61, 3.41], [8.39, 7.48, 7.56], [7.21, 4.03, 1.7], [9.81, 2.78, 7.32], [7.02, 0.1, 5.04], [6.41, 5.1, 3.87], [2.01, 2.2, 1.04], [3.88, 3.71, 6.95], [8.75, 5.45, 0.17], [9.35, 9.56, 5.25], [1.45, 3.02, 9.97], [1.15, 10.3, 2.0], [0.46, 10.62, 4.53], [7.51, 9.05, 3.69], [3.6, 1.58, 10.05], [6.25, 4.78, 6.51], [1.63, 5.83, 10.43], [8.12, 0.76, 8.02], [3.53, 10.14, 2.82], [2.53, 6.08, 6.17], [8.48, 11.02, 10.43], [0.07, 1.36, 2.76], [4.19, 10.76, 8.37], [5.2, 9.31, 4.45], [10.45, 9.62, 8.96], [1.06, 7.7, 8.78], [5.97, 10.03, 1.72], [7.04, 2.52, 3.95], [5.97, 3.44, 8.71], [2.88, 8.09, 4.36], [7.48, 6.79, 5.49], [4.8, 1.2, 4.34], [6.65, 6.65, 1.35], [1.51, 4.61, 8.02], [6.0, 2.17, 6.42], [3.2, 10.31, 5.76], [1.48, 8.6, 0.0], [10.44, 0.99, 9.23], [1.24, 3.87, 5.28]], "Si": [[3.29, 6.59, 4.83], [2.12, 1.74, 10.7], [0.05, 10.94, 2.99], [7.05, 8.4, 7.81], [9.67, 1.27, 7.8], [6.24, 5.8, 5.28], [10.03, 6.24, 4.22], [3.22, 9.94, 7.36], [4.45, 0.2, 9.86], [1.03, 10.12, 0.4], [5.5, 3.51, 7.18], [4.14, 1.91, 3.06], [9.4, 4.14, 10.59], [1.92, 7.43, 10.15], [3.62, 9.54, 4.34], [6.26, 1.51, 4.97], [1.01, 4.53, 9.59], [1.36, 4.8, 4.0], [4.28, 7.36, 8.53], [2.93, 5.0, 7.3], [0.54, 9.08, 8.14], [1.34, 2.35, 2.47], [6.39, 3.73, 3.06], [7.19, 5.34, 0.67], [6.64, 9.73, 4.95], [7.4, 11.14, 9.24], [9.13, 9.09, 3.72], [4.52, 10.64, 1.57], [10.72, 10.21, 5.8], [10.02, 10.81, 10.01]], "Zn": [[0.0, 3.56, 6.53], [6.5, 8.34, 1.87], [9.72, 3.99, 2.16]]}}, "density": {"method": "The volume that VASP's r²SCAN+rVV10 gave after the learned potential's quench.", "known_error": "It was 4% from the measured density (root mean square) in 45 oxide glasses and dense films.", "g_per_cm3": 2.5}, "thermal_conductivity": {"method": "Calculated by the harmonic theory of Allen and Feldman, in r²SCAN+rVV10 without spin, by our plane-wave PAW DFT code. That relaxed the cell's atoms again at its volume, to 0.003 eV/Å, and found its force constants by perturbation theory, at 500 eV and Γ. They were interpolated to 4×4×4 wavevectors, with the long-ranged forces of the Born charges. A mode's diffusivity sums its couplings to the others by the heat flux, and we gave that sum's delta function a Gaussian's standard deviation of 1.5 meV, which is four spacings of the lower half of the modes. The modes have Bose–Einstein statistics, and the structure is frozen at every temperature. Anharmonicity, the long free paths of sound waves, any electrons' heat and a film's interfaces are left out.", "known_error": "It usually reads low, and it failed its check on films. For about 55 bulk oxide glasses at room temperature, it gave a median 0.8 of the measured value, and 0.65 to 1.1 for eight in ten. About a quarter of those were measured as diffusivities, which we multiplied by our own heat capacities. For 19 oxide and nitride films the median was 0.8 too, but that range was 0.5 to 1.6, and it predicted the changes between one laboratory's films no better than assuming none. In–Zn and In–Ga–Zn oxides read 0.45 to 0.75, and no oxide of Hf or Zr could be checked. Other temperatures are nearly unchecked, and the cold values can be much lower still, as Si₃N₄'s was at 100 K.", "at_300_k_w_per_m_k": 0.814, "along_x_y_and_z_at_300_k_w_per_m_k": [0.803, 0.817, 0.822], "by_temperature_w_per_m_k": {"100 K": 0.39, "150 K": 0.546, "200 K": 0.661, "250 K": 0.747, "300 K": 0.814, "400 K": 0.908, "500 K": 0.968, "600 K": 1.01}}, "dielectric_response": {"method": "Perturbation theory in r²SCAN+rVV10 by our DFT code, on a shifted 2×2×2 mesh, with the ions' part from the harmonic modes at Γ. One soft mode can dominate that part in a cell.", "known_error": "These weren't themselves checked against measurements. In 356 oxide cells both constants were a median 2% above those of a method in VASP, whose static constant erred by about 25% against measured oxides. That one was 1.6 to 1.8 times too high for five of nine films with much La or Zr, and only 0.4 to 0.6 of the four highest measured constants, those of Nb₂O₅, SrTa₂O₆, LaLuO₃ and a bismuth borate.", "electronic_dielectric_constant": 2.29, "static_dielectric_constant": 4.73, "mean_born_charges_e": {"B": 2.2, "O": -1.61, "Si": 3.21, "Zn": 1.81}}, "run_times": ["r²SCAN+rVV10 relaxation, perturbation theory with a field and Allen–Feldman sums in our DFT code (101 atoms): 494 s on 16 vCPUs (AMD EPYC)."]}